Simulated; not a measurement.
{"property": "core-level binding energies and their shifts (XPS)", "surface": "hydroxylated monoclinic ZrO₂(-111), with 4.5 bridging OH per nm²", "species": "SiH3(NSi2H6) (trisilylamine), adsorbed whole. Its N is bonded to 1 Zr of the surface; 1 of its Si is bonded to 2 O of the surface; 1 of its H is bonded to 1 Zr of the surface.", "structure_from": "r²SCAN+rVV10 in our DFT code relaxed it, after a search with a learned potential. It's the lowest structure found in which the adsorbate stays whole, and its reactions, which may lead lower, weren't searched for. In that functional it lies at -1.45 eV from the clean slab and the free adsorbate.", "series": ["Core levels after adsorption of the monoaminosilanes on hydroxylated monoclinic ZrO₂(-111), with 4.5 bridging OH per nm², changing the amino group", "Core levels after adsorption of SiH3(NSi2H6) on hydroxylated crystalline oxides, changing the oxide", "Core levels after adsorption of SiH3(NSi2H6) on monoclinic ZrO₂(-111), changing how the surface is ended"], "slab": "The slab was cut from the bulk crystal, with 3 trilayers, of which the lowest is held. Water was split on it, at places that were sought with the learned potential PET-MAD and ranked in r²SCAN+rVV10. Its back has the same ending, which is held too. Here its cell has 21 H, 78 O, 36 Zr, 3 Si and N in all, on 1.33 nm², which makes 0.75 of the added species per nm². Every OH bridges two Zr, whereas half of those on the like face of HfO₂ are terminal, so the two differ in their sites as well as their cation.", "definition": "A binding energy is the energy that takes one electron out of that atom's core shell, with the other electrons relaxed and the nuclei held, as in the main line of an X-ray photoelectron spectrum (XPS). It counts from the clean face's vacuum level, with the substrate's own lines held where they are on the clean face, as spectra are aligned in practice. A measured spectrum counts from the sample's Fermi level, and so lies several eV lower, so it's the distances between the lines here, the substrate's included, that compare with one. A shift is this line less the other, so that a positive one is a higher binding energy. Its initial-state part is the change in the depth of the shell's Kohn–Sham level without a hole, and its final-state part is the rest, which is negative where the hole is better screened. Satellites, multiplets and vibrations are left out.", "method": "Plane-wave PAW DFT in VASP 6.6.1, in r²SCAN, HSE06 and PBEsol, all on that one structure, with a cutoff of 450 eV, real-space projectors, Gaussian smearing of 0.05 eV, the Γ point, and the Coulomb kernel cut off across the vacuum. The PAW files are H, O, Zr_sv, Si_GW and N_GW. Each energy is the difference of two self-consistent total energies, with and without the hole (ΔSCF). The hole is spherical and has no spin, and the rest of the core is frozen. The runs have no spin. The electron leaves the slab. Our own classical correction turns the thin slab, with a hole in every cell, into a thick solid with one hole. It treats the hole as a charge in a layered dielectric (after Komsa and Pasquarello, Phys. Rev. Lett. 110, 095505, 2013), whose permittivity is the slab's own answer to a field in r²SCAN. With a hole the bands' fillings are held, with few or no empty bands, so VASP's warnings of too few bands and of their order are expected. The energy is minimised until a step gains under 3 meV, or for at most 16 steps (twice, if those still gain over 30), in PBEsol from the ground state's orbitals, and then in each other functional from the last one's. That aims at the state which grows out of the ground state, though where the hole pulls an empty level down, electrons can drift into it. Charges are Bader's, from critic2, and count the hole's own. They're only a rough guide to a shift, since a hole makes its atom's basin swell, and the border between two atoms of one element moves easily. So a species' gain of Bader electrons overstates what the hole draws from the slab, most of all where its atom is bonded to the surface. A bond here is a distance within about 0.4 Å of the sum of two covalent radii.", "scale": "The calculation gives only differences, so each functional is made to match one measured line of each element, which no shift depends on: Si 2p3/2 at 107.1 eV in SiH4 gas (our estimate from the 107.3 eV that Ozaki et al., 2016 give for Si 2p, which we take for the doublet's centre); N 1s at 405.52 eV in NH3 gas (as given by Jana and Herbert, 2023); Zr 3d5/2 at 178.8 eV from the Fermi level in zirconium (as given by the X-Ray Data Booklet), with HSE06 made to match r²SCAN on ZrCl4 gas instead; O 1s at 539.9 eV in H2O gas (as given by Ozaki et al., 2016). ", "known_errors": "Our lab check was on OH, water and small molecules on oxides, half of them on TiO₂. r²SCAN missed 14 measured shifts between two lines of one element in one sample by 0.30 eV on average, or 11% of their mean size (HSE06 by 0.31 eV and PBEsol by 0.29 eV), and by 1.1 at most, and had the right sign in 14 of the 14 of 0.2 eV or more. It missed 4 distances between lines of unlike elements by 0.34 eV on average, or 0.16% (HSE06 by 0.26 eV and PBEsol by 0.53 eV), and by 0.5 at most. That met our own marks. It had no case like this one, with such a species on this sort of substrate, so these values' errors may be larger. A transition metal's own line in a compound is less sure: r²SCAN missed 6 measured shifts of Ti, Cr, Fe and Co between gases by 0.45 eV on average, or 18% (HSE06 by 0.30 eV). The scale of Zr is set in a metallic crystal, and carries over to other materials less well. On such scales r²SCAN's binding energies of gases were off from measurements by -0.1 to +0.1 eV for Sn, -1.2 to -0.3 eV for Ti, -1.1 to -0.3 eV for Cr, +0.3 to +0.4 eV for Fe and +0.2 to +0.9 eV for Co (at most 0.3%), and no other element was tested. A distance between such a line and another element's has that error too, and shifts between like compounds should be surer. On the molecules by which we chose the PAW files, r²SCAN's shifts differed on average from those of all-electron PySCF, whose whole core relaxes, by 0.18 eV for Si (7%; 6 molecules; 0.11 eV in the final-state part alone), 0.04 eV for N (1%; 8 molecules; 0.02 eV in the final-state part alone), 0.05 eV for Zr (2%; 4 molecules; 0.05 eV in the final-state part alone) and 0.03 eV for O (2%; 8 molecules; 0.05 eV in the final-state part alone). In tests on a few insulators and semiconductors, a line moved by 0.03 eV on average and 0.16 at most with the holes twice as far apart, at the same coverage (21 holes, in PBEsol); by 0.03 eV on average and 0.10 at most with a thicker slab (9 holes, in PBEsol); by 0.01 eV on average and 0.08 at most with a finer k-mesh (15 holes, in PBEsol); by 0.03 eV on average and 0.13 at most with a cutoff of 600 eV and exact projectors (9 holes, in r²SCAN). Between our thin slabs of one compound, the distance of the substrate's own lines from each other varies by up to about 0.4 eV (0.7 in SrTiO₃). No shift of a surface species from a free molecule was checked against measurements, and such a one also has the error of the face's vacuum level. The lines are for this coverage, and include the field of the species in the other cells. In three PBEsol tests outside metals, a quarter of the coverage moved a line by 0.14 to 0.37 eV, or 14 to 27% of the species' change to the vacuum level. A line also depends on its structure: bonds 0.02 Å shorter moved one molecule's Hf 4f by 0.22 eV.", "substrate": {"about": "Its own lines are of a hole on one atom near the clean slab's middle, which is only 5 Å under its outermost atoms, moved by their initial-state shifts to the mean of that element's atoms there.", "binding_energy_eV": {"Zr 3d5/2": {"r²SCAN": 186.1, "HSE06": 186.12, "PBEsol": 185.78}, "O 1s": {"r²SCAN": 534.66, "HSE06": 534.63, "PBEsol": 534.83}}, "standard_deviation_of_those_atoms'_levels_in_r²SCAN_eV": {"Zr": 0.05, "O": 0.22}, "electronic_permittivity_in_the_slab's_middle_in_r²SCAN": 4.9, "change_of_the_vacuum_level_from_the_clean_face's_in_r²SCAN_eV": 0.39}, "lines": [{"line": "Si 2p3/2", "atom": "Si1", "which_is": "Si in SiH3(NSi2H6), bonded to 3 H and N, and to 2 O of the surface", "atoms_like_it_with_itself": 1, "bond_lengths_ang": {"H": [1.51, 1.54, 1.64], "N": [1.92], "surface O": [1.82, 1.87]}, "height_over_the_clean_face's_outermost_heavy_atom_ang": 0.8, "binding_energy_eV": {"r²SCAN": 105.55, "HSE06": 105.62, "PBEsol": 105.44}, "shifts": [{"from": "free SiH3(NSi2H6)'s Si bonded to 3 H and N", "eV": {"r²SCAN": -1.6, "HSE06": -1.53, "PBEsol": -1.66}, "initial-state_part_in_r²SCAN_eV": 0.09, "final-state_part_in_r²SCAN_eV": -1.69}], "in_r²SCAN": {"bader_charge_without_and_with_the_hole_e": [2.92, 2.36], "species'_gain_of_bader_electrons_with_the_hole": 0.41, "correction_for_the_hole's_images_already_included_eV": 2.55}}, {"line": "N 1s", "atom": "N2", "which_is": "N in SiH3(NSi2H6), bonded to 3 Si, and to Zr of the surface", "atoms_like_it_with_itself": 1, "bond_lengths_ang": {"Si": [1.75, 1.75, 1.92], "surface Zr": [2.5]}, "height_over_the_clean_face's_outermost_heavy_atom_ang": 1.0, "binding_energy_eV": {"r²SCAN": 402.05, "HSE06": 402.12, "PBEsol": 402.22}, "shifts": [{"from": "free SiH3(NSi2H6)'s N bonded to 3 Si", "eV": {"r²SCAN": -1.82, "HSE06": -1.76, "PBEsol": -1.79}, "initial-state_part_in_r²SCAN_eV": -0.27, "final-state_part_in_r²SCAN_eV": -1.55}], "in_r²SCAN": {"bader_charge_without_and_with_the_hole_e": [-2.26, -1.72], "species'_gain_of_bader_electrons_with_the_hole": 0.22, "correction_for_the_hole's_images_already_included_eV": 2.61}}, {"line": "Si 2p3/2", "atom": "Si3", "which_is": "Si in SiH3(NSi2H6), bonded to 3 H and N", "atoms_like_it_with_itself": 2, "bond_lengths_ang": {"H": [1.48, 1.49, 1.49], "N": [1.75]}, "height_over_the_clean_face's_outermost_heavy_atom_ang": 1.7, "binding_energy_eV": {"r²SCAN": 105.52, "HSE06": 105.57, "PBEsol": 105.47}, "shifts": [{"from": "free SiH3(NSi2H6)'s Si bonded to 3 H and N", "eV": {"r²SCAN": -1.63, "HSE06": -1.58, "PBEsol": -1.63}, "initial-state_part_in_r²SCAN_eV": -0.25, "final-state_part_in_r²SCAN_eV": -1.38}], "in_r²SCAN": {"bader_charge_without_and_with_the_hole_e": [2.75, 2.04], "species'_gain_of_bader_electrons_with_the_hole": 0.2, "range_of_the_like_atoms'_initial-state_shifts_from_this_one_eV": [0.0, 0.05], "correction_for_the_hole's_images_already_included_eV": 2.66}}, {"line": "Zr 3d5/2", "atom": "Zr4", "which_is": "surface Zr bonded to 6 O, and to N of the species", "atoms_like_it_with_itself": 1, "bond_lengths_ang": {"O": [2.05, 2.08, 2.08, 2.16, 2.19, 2.32], "species N": [2.5]}, "height_over_the_clean_face's_outermost_heavy_atom_ang": -1.5, "binding_energy_eV": {"r²SCAN": 186.09, "HSE06": 186.11, "PBEsol": 185.77}, "shifts": [{"from": "the substrate's own line", "eV": {"r²SCAN": -0.01, "HSE06": -0.01, "PBEsol": -0.01}, "initial-state_part_in_r²SCAN_eV": -0.06, "final-state_part_in_r²SCAN_eV": 0.05}], "in_r²SCAN": {"bader_charge_without_and_with_the_hole_e": [2.65, 2.7], "correction_for_the_hole's_images_already_included_eV": 2.3}}, {"line": "O 1s", "atom": "O5", "which_is": "surface O bonded to 3 Zr, and to Si of the species", "atoms_like_it_with_itself": 1, "bond_lengths_ang": {"Zr": [2.19, 2.25, 2.33], "species Si": [1.82]}, "height_over_the_clean_face's_outermost_heavy_atom_ang": -1.0, "binding_energy_eV": {"r²SCAN": 534.95, "HSE06": 534.97, "PBEsol": 535.11}, "shifts": [{"from": "the substrate's own line", "eV": {"r²SCAN": 0.29, "HSE06": 0.33, "PBEsol": 0.29}, "initial-state_part_in_r²SCAN_eV": 0.06, "final-state_part_in_r²SCAN_eV": 0.23}], "in_r²SCAN": {"bader_charge_without_and_with_the_hole_e": [-1.46, -0.9], "correction_for_the_hole's_images_already_included_eV": 2.37}}, {"line": "Zr 3d5/2", "atom": "Zr6", "which_is": "surface Zr bonded to 7 O and H", "atoms_like_it_with_itself": 1, "bond_lengths_ang": {"O": "2.03 to 2.33", "H": [2.15]}, "height_over_the_clean_face's_outermost_heavy_atom_ang": -1.7, "binding_energy_eV": {"r²SCAN": 186.22, "HSE06": 186.23, "PBEsol": 185.87}, "shifts": [{"from": "the substrate's own line", "eV": {"r²SCAN": 0.11, "HSE06": 0.11, "PBEsol": 0.08}, "initial-state_part_in_r²SCAN_eV": 0.13, "final-state_part_in_r²SCAN_eV": -0.02}], "in_r²SCAN": {"bader_charge_without_and_with_the_hole_e": [2.62, 2.64], "correction_for_the_hole's_images_already_included_eV": 2.31}}, {"line": "O 1s", "atom": "O7", "which_is": "surface O bonded to H and 2 Zr, and to Si of the species", "atoms_like_it_with_itself": 1, "bond_lengths_ang": {"H": [0.96], "Zr": [2.27, 2.74], "species Si": [1.87]}, "height_over_the_clean_face's_outermost_heavy_atom_ang": 0.2, "binding_energy_eV": {"r²SCAN": 536.8, "HSE06": 536.78, "PBEsol": 536.83}, "shifts": [{"from": "the substrate's own line", "eV": {"r²SCAN": 2.14, "HSE06": 2.14, "PBEsol": 2.0}, "initial-state_part_in_r²SCAN_eV": 0.99, "final-state_part_in_r²SCAN_eV": 1.15}], "in_r²SCAN": {"bader_charge_without_and_with_the_hole_e": [-1.41, -0.87], "correction_for_the_hole's_images_already_included_eV": 2.46}}], "agreement_of_the_functionals": {"shifts_whose_sign_they_agree_on": 5, "shifts_whose_sign_they_disagree_on": 0, "other_shifts_within_0.1_eV_of_zero_in_one_or_more": 2, "their_mean_span": "0.07 eV, or 6% of the shifts' mean size"}, "clean_face's_top_atoms'_binding_energies_in_r²SCAN_eV": ["O bonded to H and 2 Zr, 0.0 Å deep: 535.68", "O bonded to H and 2 Zr, 0.3 Å deep: 536.22", "Zr bonded to 7 O, 1.2 Å deep: 186.55", "O bonded to 3 Zr, 1.2 Å deep: 534.07", "Zr bonded to 6 O, 1.7 Å deep: 185.88", "O bonded to 4 Zr, 2.6 Å deep: 534.58", "Zr bonded to 7 O, 2.0 Å deep: 186.24", "O bonded to 3 Zr, 1.8 Å deep: 534.34", "O bonded to 3 Zr, 2.8 Å deep: 534.17"], "structure": {"about": "In Å, with z along the outward normal. The atoms with lines are numbered, and the rest of the species and the slab's nearest atoms follow.", "cell_ang": [[11.97, 0.0, 0.0], [-4.981, 11.115, 0.0], [0.0, 0.0, 24.0]], "atoms": ["Si1 0.00 0.00 0.00", "N2 0.89 -1.69 0.19", "Si3 0.06 -3.05 0.91", "Zr4 1.01 -1.99 -2.29", "O5 0.59 0.08 -1.72", "Zr6 -1.59 0.51 -2.44", "O7 -0.79 1.58 -0.61", "H -1.31 -0.71 -0.68", "H 1.23 0.78 0.50", "H -0.73 -0.01 1.32", "Si 2.27 -1.43 1.23", "H 3.34 -0.62 0.60", "H 1.91 -0.76 2.50", "H 2.89 -2.75 1.52", "H 0.69 -4.35 0.53", "H 0.26 -2.97 2.39", "H -1.40 -3.07 0.68", "H -1.32 2.09 0.02", "H 3.07 0.70 -0.33", "H 4.68 -1.39 -0.32", "H -2.67 -1.98 -0.61", "O -3.50 -0.04 -2.02", "O 0.97 -2.33 -4.31", "O 2.98 -1.33 -2.46", "O -0.30 -3.51 -1.74", "O -1.09 -1.45 -3.10", "O -2.70 2.34 -2.51", "O 2.23 -3.75 -1.95", "O -0.28 2.09 -3.33", "Zr 1.47 2.13 -2.07", "O -1.96 0.45 -4.67", "H -1.82 -5.08 -0.37", "O 3.21 1.21 -1.14", "O -3.23 -2.63 -1.07", "O 5.11 -2.13 -0.78", "Zr 0.69 -5.41 -1.99", "O -1.34 -5.81 -0.78", "H 2.92 -5.78 -0.45", "O 0.39 3.95 -1.67", "O 2.48 1.33 -3.62", "O 2.43 -6.38 -1.02"]}, "run_times": ["the ground state of a slab in VASP, in PBEsol and then r²SCAN and then HSE06, with its answer to a field (139 atoms): 2,880 s on 16 vCPUs (Intel Xeon).", "a core hole of a slab in VASP, in PBEsol and then r²SCAN and then HSE06, 7 runs (139 atoms): 1,801 to 3,159 s each on 16 vCPUs (AMD EPYC, Intel Xeon)."]}